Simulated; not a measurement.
{"formula": "LiPaBr6", "space_group": "C2", "property": "relaxed structure and formation energy", "method": {"name": "r²SCAN+rVV10", "program": "dft", "known_error": "On compounds of Pa to Cm in our tests, with or without rVV10, it missed over 50 measured formation enthalpies by 0.07 to 0.08 eV per atom and 147 volumes by 2.2% on average. Its competing phases and elements may have used any of our builds. Put on one zero, their energies agreed within 0.13 meV per atom in nine of ten, but about one magnetic run in fifty ended in another state."}, "notes": ["The values with spin–orbit coupling rest on a further run, with no atom moved. All the others leave it out. With Pa to Cm we haven't tested the coupling's effect on the formation energy against measurement, and it can differ much between functionals and between programs.", "The hull is built from a list of measured and predicted phases of these elements, in the same method. Most of those were relaxed by a learned potential and then loosely by DFT, which in a few left the potential's cell as it was.", "In our tests the cohesive energies of Th to Cm missed by up to 1 eV per atom.", "A label such as Br1 counts that element's sites, in the structure's order.", "The formation energy is relative to bcc Li, tetragonal Pa and solid Br₂.", "Our list of phases has no other structure of this formula, so none was compared.", "Few compounds of Pa have been made, so a missing competing phase is likelier than usual.", "Protactinium has no stable isotope, so this crystal is radioactive.", "Where empty 5f levels set the gap, that in r²SCAN+rVV10 can be far narrower than a hybrid functional's, and we haven't tested it against measurement.", "With spin–orbit coupling a gap in r²SCAN+rVV10 is usually too narrow, so it needn't be nearer the real one than the gap without."], "caution": "Some of these results are doubtful; see the notes after them.", "values": {"formation_energy_eV_per_atom": -1.624, "energy_above_hull_meV_per_atom": 0, "cohesive_energy_eV_per_atom": 3.8, "band_gap_eV": 2.12, "gap_is_direct": true, "least_direct_gap_eV": 2.12, "density_g_per_cm3": 4.74, "volume_Å3_per_atom": 31.39, "magnetic_order": "none", "formation_energy_with_spin_orbit_eV_per_atom": -1.634, "band_gap_with_spin_orbit_eV": 1.96, "least_direct_gap_with_spin_orbit_eV": 1.96, "dimensions_of_bonding": 3, "is_polar": true, "nearest_neighbours_Å": {"Li–Br": 2.67, "Pa–Br": 2.69}, "neighbours": {"Li": "6 Br (4 at 2.67 and 2 at 2.86 Å) [LiBr₆ octahedron, angles 86 to 95°]", "Pa": "6 Br (2 at 2.69, 2 at 2.71 and 2 at 2.72 Å) [PaBr₆ octahedron]", "Br1": "1 Li at 2.67 Å and 1 Pa at 2.72 Å", "Br2": "1 Pa at 2.69 Å and 1 Li at 2.86 Å", "Br3": "1 Li at 2.67 Å and 1 Pa at 2.71 Å"}, "shortest_distances_of_other_pairs_Å": {"Li–Pa": 3.86}, "lowest_mixture_of_other_formulas": [{"formula": "PaBr5", "space_group": "P2_1/c", "share_of_atoms": 0.75, "formation_energy_eV_per_atom": -1.562, "structure_is_from": "the Materials Project"}, {"formula": "LiBr", "space_group": "Fm-3m", "share_of_atoms": 0.25, "formation_energy_eV_per_atom": -1.736, "structure_is_from": "the Materials Project"}], "energy_above_that_mixture_meV_per_atom": -18}, "structure": {"cell": {"a": 6.79, "b": 11.656, "c": 6.761, "beta": 110.17}, "sites": [["Li", "2a", 0, 0, 0], ["Pa", "2b", 0, 0.1599, 0.5], ["Br", "4c", 0.2376, 0.9941, 0.7563], ["Br", "4c", 0.2457, 0.3214, 0.7505], ["Br", "4c", 0.2478, 0.1545, 0.2599]], "relaxed_in": "r²SCAN+rVV10", "before_relaxation": {"source": "a guess, made by putting other elements into another crystal's structure, and relaxing or resizing it with learned potentials", "space_group": "C2", "cell": {"a": 7.279, "b": 12.133, "c": 6.801, "beta": 107.94}, "sites": [["Li", "2a", 0, 0, 0], ["Pa", "2b", 0, 0.1326, 0.5], ["Br", "4c", 0.209, 0.9689, 0.7529], ["Br", "4c", 0.2316, 0.285, 0.7401], ["Br", "4c", 0.24, 0.1259, 0.261]]}}, "notes_on_the_results": {"notes": ["DFT reaches this structure both by itself and after a learned potential has taken the relaxation's first steps. No distortion of lower symmetry was looked for, except any that an order of spins or orbitals brings, so the crystal may be unstable against one.", "The crystal's relaxation moved far from the starting structure.", "Through its 6 Br, Li shares edges with 2 Pa, and corners with 2 Pa. Through its 6 Br, Pa shares edges with 2 Li, and corners with 2 Li.", "The crystal's strongest bonds, judged by their lengths, formed chains before its relaxation, and now form a three-dimensional network. A bond that joins them, Li–Br, has shortened from 3.41 to 2.86 Å.", "No moments survive from a start with parallel spins.", "The band gap is direct, at the zone-boundary point k = (0, 1, 0). The conduction bands are as low at the zone-boundary point k = (0, 1, 0.5), to within 0.01 eV. Here k is in the reciprocal axes of the conventional cell."]}, "run_times": {"relaxation_and_ground_state": ["The learned potential PET-MAD, first guess at the structure, which DFT may not use (8 atoms): 17 s on 4 vCPUs (AMD EPYC).", "r²SCAN+rVV10 single point, 4 runs (8 atoms): from 3 s (3×3×3 k-mesh) to 38 s (180 k-points) on 4 vCPUs, summing to 79 s.", "r²SCAN+rVV10 relaxation, 3 runs (8 atoms): from 9 s (3×3×3 k-mesh, 2 steps) to 21 s (36 k-points, 7 steps) on 4 vCPUs (Intel Xeon), summing to 44 s.", "r²SCAN+rVV10 single point with band energies (8 atoms, 32 k-points, bands at 69 k-points): 6 s on 16 vCPUs (AMD EPYC).", "r²SCAN+rVV10 single point with band energies (8 atoms, 32 k-points, bands at 26 k-points): 14 s on 4 vCPUs (Intel Xeon).", "r²SCAN+rVV10+SOC single point with band energies, 2 runs (8 atoms, 3×3×3 k-mesh): 9 s (with a search for the band edges over many further k-points) and 15 s (bands at 11 k-points) on 16 vCPUs (Intel Xeon).", "Together these used 18 vCPU-minutes."]}}